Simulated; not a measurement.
{"formula": "CaFeRhAs2", "space_group": "I-4m2", "property": "electric field gradients and quadrupole couplings", "method": {"name": "r²SCAN", "program": "dft", "known_error": "In our tests on 74 crystals, none a known magnet or with a U, 83 quadrupole couplings lay typically 10% from the measured ones, but small ones can be far off, and in four salts with nearly degenerate d orbitals Fe's Mössbauer splittings were mostly 1.6 to 3 times too large."}, "notes": ["The gradients are for atoms at rest. Vzz is the tensor's principal value of largest size. A coupling is the size of eQVzz/h, for the isotope's tabulated quadrupole moment Q (Stone, IAEA, INDC(NDS)-0833, 2021).", "The gradients are those of the magnetic state, whose order, uneven filling of the orbitals or slight distortion can give a site a gradient or an asymmetry that the structure's symmetry forbids. Where it makes a site's atoms differ, the largest is given. An NQR line leaves out the hyperfine field of that order, which would split it.", "The remaining notes are on the crystal's structure and ground state.", "r²SCAN puts the magnetic metals Cr, Fe and Co too low in energy beside many of their compounds, so one that has been made can seem unstable, most of all where that element is among its competing phases.", "r²SCAN can give a metal moments that are too large, or that the real one lacks, and can choose the wrong order."], "caution": "Some of these results are doubtful; see the notes after them.", "structure": {"cell": {"a": 4.137, "c": 10.545}, "sites": [["Ca", "2a", 0, 0, 0], ["Fe", "2c", 0, 0.5, 0.25], ["Rh", "2d", 0, 0.5, 0.75], ["As", "4e", 0, 0, 0.3686]], "relaxed_in": "r²SCAN", "starting_structure": "a calculated one, made by putting other elements into a structure from the Materials Project or the Crystallography Open Database and relaxing it with the learned potential PET-OMat"}, "values": {"sites": {"Ca": {"Vzz_1e21_V_per_m2": -1.12, "asymmetry": 0.12, "isotope": "43Ca", "quadrupole_coupling_size_MHz": 1.11, "highest_NQR_line_MHz": 0.237}, "Fe": {"Vzz_1e21_V_per_m2": 3.36, "asymmetry": 0.06}, "Rh": {"Vzz_1e21_V_per_m2": 2.59, "asymmetry": 0.29}, "As": {"Vzz_1e21_V_per_m2": 11.7, "asymmetry": 0.42, "Vzz_axis": "along c", "isotope": "75As", "quadrupole_coupling_size_MHz": 88.2, "highest_NQR_line_MHz": 45.3}}}, "ground_state": {"method": "r²SCAN", "program": "dft", "energy_above_hull_meV_per_atom": 69, "magnetic_order": "antiferromagnetic"}, "notes_on_the_results": {"notes": ["By Löwdin's projections, As's p orbital along the axis of Vzz holds 1.13 electrons, and the two across it 1.32 each on average. These counts move charge from anions to cations, so they compare only between sites with like neighbours, and to about 0.03 electron. In our tests an imbalance of under 0.2 electron followed the gradient poorly.", "At Ca, Fe and Rh, a coarser mesh of k-points may change the gradient by up to a quarter, or by 0.04 × 10²¹ V/m² where it is small.", "The remaining notes are on the crystal's structure and ground state.", "In its magnetic order, a distortion strains the crystal by up to 0.2%, which is averaged out in the structure that is given."]}, "run_times": {"this_property": ["r²SCAN single point with electric field gradients, 2 runs (10 atoms, spin-polarised): 2.1 min (1,152 k-points) and 4.3 min (2,352 k-points) on 16 vCPUs (AMD EPYC).", "r²SCAN single point (10 atoms, 560 k-points, spin-polarised): 92 s on 16 vCPUs (AMD EPYC).", "Together these used 2.1 vCPU-hours."]}}